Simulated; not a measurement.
{"formula": "Ba3Sb2", "space_group": "P-3m1", "property": "band gap under pressure", "method": {"name": "r²SCAN+rVV10, from cells of slightly less and more volume with the shape and atoms relaxed, at 0 K", "program": "dft", "known_error": "In our tests of r²SCAN on nine mostly stiff crystals without moments, the gap's dE/d ln V was on average 1.0 eV from the measured one and its dE/dP 7 meV per GPa, though a soft crystal's error per GPa can be many times that."}, "notes": ["The slopes leave out spin–orbit coupling, which can change them."], "caution": "The crystal's structure or ground state is in some doubt; see the notes after the results.", "structure": {"cell": {"a": 5.888, "c": 7.326}, "sites": [["Ba", "1a", 0, 0, 0], ["Ba", "2d", "1/3", "2/3", 0.3028], ["Sb", "2d", "1/3", "2/3", 0.7877]], "relaxed_in": "r²SCAN+rVV10", "starting_structure": "a calculated one from the Open Quantum Materials Database"}, "values": {"gap_slope_with_pressure_meV_per_GPa": -91.5, "gap_slope_with_log_volume_eV": 2.61, "least_direct_gap_slope_with_log_volume_eV": 2.76, "hydrostatic_bulk_modulus_GPa": 28.5}, "ground_state": {"method": "r²SCAN+rVV10", "program": "dft", "energy_above_hull_meV_per_atom": 23, "band_gap_eV": 0.4, "band_gap_with_spin_orbit_eV": 0.37, "magnetic_order": "none"}, "notes_on_the_results": {"notes": ["With 1% less and more volume (steps of 0.01 in ln V), and the shape and atoms relaxed, the pressure changes by +0.29 and −0.28 GPa, which is a bulk modulus of 28.5 GPa. Each 1% of volume changes a by 0.26% and c by 0.47%.", "The r²SCAN+rVV10 gap changes by −26 meV when squeezed and by +26 meV when stretched, so dE/d ln V is 2.61 eV and dE/dP is −91.5 meV per GPa.", "The least direct gap changes by −28 meV when squeezed and by +27 meV when stretched, so its dE/d ln V is 2.76 eV and its dE/dP is −96.8 meV per GPa.", "The remaining notes are on the crystal's structure and ground state.", "The crystal lies 23 meV per atom above another structure of this formula, one from our own calculations in space group Pnma.", "In r²SCAN+rVV10, a gap as narrow as this crystal's is often half the real one, or less."]}, "run_times": {"this_property": ["r²SCAN+rVV10 relaxation in a fixed cell, 7 runs (5 atoms, 240 k-points): from 3 s (1 step) to 7 s (3 steps) on 16 vCPUs, summing to 35 s.", "r²SCAN+rVV10 single point with band energies, 3 runs (5 atoms, 135 k-points, bands at 36 k-points): 6 s each on 4 vCPUs (AMD EPYC), summing to 18 s.", "Together these used 11 vCPU-minutes."]}}